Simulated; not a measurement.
{"formula": "K3Ce2NpN6", "space_group": "C2/m", "property": "band gap", "method": {"name": "HSE06, without phonons or spin–orbit coupling, but for the values that name the coupling", "program": "dft", "known_error": "In our three tests on gaps that end in an empty f level, HSE06 without spin–orbit coupling lay 0 to 1.1 eV above the measured optical gap."}, "notes": ["The change that spin–orbit coupling makes to the gap is from HSE06 made self-consistent with it.", "Coordinates of k are in the reciprocal axes of the conventional cell."], "structure": {"cell": {"a": 6.161, "b": 10.674, "c": 6.671, "beta": 107.95}, "sites": [["K", "2a", 0, 0, 0], ["K", "4g", 0, 0.3347, 0], ["Ce", "4h", 0, 0.1667, 0.5], ["Np", "2d", 0, 0.5, 0.5], ["N", "4i", 0.2516, 0, 0.6633], ["N", "8j", 0.2061, 0.3484, 0.664]], "relaxed_in": "r²SCAN", "starting_structure": "a calculated one from the Alexandria database"}, "values": {"band_gap_eV": 2.41, "gap_type": "direct", "valence_top_at": "zone-boundary point k = (0, 0, 0.5)", "conduction_bottom_at": "zone-boundary point k = (0, 0, 0.5)", "least_direct_gap_eV": 2.41, "band_gap_with_spin_orbit_eV": 2.21, "gap_type_with_spin_orbit": "indirect, but nearly direct", "least_direct_gap_with_spin_orbit_eV": 2.23}, "ground_state": {"method": "r²SCAN", "program": "dft", "energy_above_hull_meV_per_atom": 23, "band_gap_eV": 1.01, "band_gap_with_spin_orbit_eV": 0.83, "magnetic_order": "none"}, "run_times": {"this_property": ["HSE06 single point with band energies, 2 runs (12 atoms): 40 s (3×3×3 k-mesh, bands at 2 k-points) and 75 s (80 k-points, bands at 4 k-points) on 16 vCPUs.", "HSE06+SOC single point with band energies (12 atoms, 3×3×3 k-mesh, bands at 2 k-points): 3.3 min on 16 vCPUs (AMD EPYC).", "Together these used 83 vCPU-minutes."]}}